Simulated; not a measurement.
{"formula": "HfZr3Ge2C2", "space_group": "P3m1", "property": "relaxed structure and formation energy", "method": {"name": "r²SCAN", "program": "dft", "known_error": "On alloys and other crystals with few anions or none in our tests, it missed measured formation enthalpies by 0.05 eV per atom and volumes by 1.5% on average. Its competing phases and elements may have used any of our builds. Put on one zero, their energies agreed within 0.13 meV per atom in nine of ten, but about one magnetic run in fifty ended in another state."}, "notes": ["A learned potential took the relaxation's first steps, and DFT finished it. No distortion of lower symmetry was looked for, except any that an order of spins or orbitals brings, so the crystal may be unstable against one.", "The values with spin–orbit coupling rest on a further run, with no atom moved. All the others leave it out.", "The hull is built from a list of measured and predicted phases of these elements, in the same method. Most of those were relaxed by a learned potential and then loosely by DFT, which in a few left the potential's cell as it was.", "In our tests the cohesive energies of 22 transition metals missed by 0.4 eV per atom on average, and a compound carries its elements' errors in proportion.", "The states at the Fermi level are averaged over about 0.1 eV.", "A label such as Zr1 counts that element's sites, in the structure's order.", "Our list of phases has no other structure of this formula, so none was compared."], "structure": {"cell": {"a": 3.33, "c": 13.643}, "sites": [["Hf", "1a", 0, 0, 0], ["Zr", "1a", 0, 0, 0.3122], ["Zr", "1b", "1/3", "2/3", 0.4992], ["Zr", "1b", "1/3", "2/3", 0.8152], ["Ge", "1a", 0, 0, 0.6574], ["Ge", "1b", "1/3", "2/3", 0.1548], ["C", "1c", "2/3", "1/3", 0.4055], ["C", "1c", "2/3", "1/3", 0.9108]], "relaxed_in": "r²SCAN", "before_relaxation": {"source": "a calculated one from the Open Quantum Materials Database", "space_group": "P3m1", "cell": {"a": 3.329, "c": 13.781}, "sites": [["Hf", "1a", 0, 0, 0], ["Zr", "1a", 0, 0, 0.3146], ["Zr", "1b", "1/3", "2/3", 0.5009], ["Zr", "1b", "1/3", "2/3", 0.8164], ["Ge", "1a", 0, 0, 0.6587], ["Ge", "1b", "1/3", "2/3", 0.1564], ["C", "1c", "2/3", "1/3", 0.4078], ["C", "1c", "2/3", "1/3", 0.9116]]}}, "values": {"formation_energy_eV_per_atom": -0.898, "energy_above_hull_meV_per_atom": 64, "cohesive_energy_eV_per_atom": 6.7, "band_gap_eV": 0.0, "states_at_fermi_level_per_eV_per_atom": 0.38, "unenhanced_sommerfeld_coefficient_mJ_per_K2_per_mol_of_atoms": 0.89, "density_g_per_cm3": 7.88, "volume_Å3_per_atom": 16.37, "magnetic_order": "none", "formation_energy_with_spin_orbit_eV_per_atom": -0.899, "band_gap_with_spin_orbit_eV": 0.0, "states_at_fermi_level_with_spin_orbit_per_eV_per_atom": 0.38, "dimensions_of_bonding": 3, "is_polar": true, "nearest_neighbours_Å": {"Hf–C": 2.27, "Zr–C": 2.31, "Hf–Ge": 2.86, "Zr–Ge": 2.88}, "neighbours": {"Hf": "3 C at 2.27 Å, 3 Ge at 2.86 Å, 3 Zr at 3.17 Å and 6 Hf at 3.33 Å", "Zr1 and Zr2": "3 C at 2.31 Å, 3 Ge at 2.88 to 2.89 Å and 9 Zr at 3.19 to 3.33 Å", "Zr3": "3 C at 2.32 Å, 3 Ge at 2.89 Å, 3 Hf at 3.17 Å and 6 Zr at 3.33 Å", "Ge1": "6 Zr at 2.89 Å [distorted trigonal prism]", "Ge2": "3 Hf at 2.86 Å and 3 Zr at 2.88 Å", "C1": "6 Zr at 2.31 Å [CZr₆ octahedron]", "C2": "3 Hf at 2.27 Å and 3 Zr at 2.32 Å [CHf₃Zr₃ octahedron, angles 87 to 94°]"}, "shortest_distances_of_other_pairs_Å": {"Ge–Ge": 3.33}, "lowest_mixture_of_other_formulas": [{"formula": "ZrGe", "space_group": "Pnma", "share_of_atoms": 0.417, "formation_energy_eV_per_atom": -0.875, "structure_is_from": "the Materials Project"}, {"formula": "Zr4GeC3", "space_group": "P6_3/mmc", "share_of_atoms": 0.333, "formation_energy_eV_per_atom": -0.979, "structure_is_from": "OQMD"}, {"formula": "HfC", "space_group": "Fm-3m", "share_of_atoms": 0.25, "formation_energy_eV_per_atom": -1.086, "structure_is_from": "the Materials Project"}], "energy_above_that_mixture_meV_per_atom": 64}, "notes_on_the_results": {"notes": ["Through its 3 C, Hf shares edges with 3 Zr, and corners with 6 Hf (Hf–C–Hf 94°) and 3 Zr. Through their 3 C, Zr1 and Zr2 each share edges with 3 Zr, and corners with 9 Zr (Zr–C–Zr 92 to 180°). Through its 3 C, Zr3 shares edges with 3 Hf, and corners with 3 Hf and 6 Zr (Zr–C–Zr 92°). That count leaves out Ge.", "The formation energy is relative to hcp Hf, ω-Zr (lower in r²SCAN than its usual form), diamond Ge and graphite.", "No lower state came from starting with parallel spins."]}, "run_times": {"relaxation_and_ground_state": ["The learned potential PET-MAD, first guess at the structure, which DFT may not use (8 atoms): 12 s on 4 vCPUs (AMD EPYC).", "r²SCAN single point, 5 runs (8 atoms): from 13 s (324 k-points, light settings) to 26 s (900 k-points) on 4 vCPUs (AMD EPYC), summing to 94 s.", "r²SCAN relaxation, 2 runs (8 atoms, 5 steps): 12 s (363 k-points) and 13 s (900 k-points) on 16 vCPUs (AMD EPYC).", "r²SCAN single point with band energies (8 atoms, 432 k-points, bands at 192 k-points): 9 s on 16 vCPUs (AMD EPYC).", "r²SCAN single point with density of states (8 atoms, 225 k-points, 1,800-point k-mesh for the density of states): 31 s on 4 vCPUs (AMD EPYC).", "r²SCAN+SOC single point with density of states (8 atoms, 225 k-points, 1,800-point k-mesh for the density of states): 25 s on 16 vCPUs (AMD EPYC).", "Together these used 25 vCPU-minutes."]}}